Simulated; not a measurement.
{"formula": "BiCoO(AsO4)", "space_group": "P-1", "property": "a calculation that gave no result", "of": {"calculation": "spin-polarised G₀W₀", "settings": {"start": "r²SCAN"}}, "method": {"name": "spin-polarised G₀W₀, for the crystal as relaxed in r²SCAN+U (U = 2.3 eV on Co)", "program": "VASP 6.6.1"}, "notes": ["The remaining notes are on the crystal's structure and ground state.", "In our tests on oxides, the gap in r²SCAN with a U missed measured ones by 0.5 eV on average, and was about as often too wide as too narrow.", "With spin–orbit coupling a gap in r²SCAN+U is usually too narrow, so it needn't be nearer the real one than the gap without.", "r²SCAN+U can choose the wrong magnetic order, or give one to a crystal that really has none."], "caution": "The crystal's structure or ground state is in some doubt; see the notes after the results.", "structure": {"cell": {"a": 5.266, "b": 6.844, "c": 6.865, "alpha": 110.08, "beta": 108.23, "gamma": 96.34}, "sites": [["Bi", "2i", 0.0892, 0.2609, 0.0271], ["Co", "2i", 0.3343, 0.8721, 0.7292], ["As", "2i", 0.3456, 0.3164, 0.6113], ["O", "2i", 0.0855, 0.2782, 0.3713], ["O", "2i", 0.2282, 0.1579, 0.7243], ["O", "2i", 0.2689, 1.0047, 0.0455], ["O", "2i", 0.3673, 0.7445, 0.4237], ["O", "2i", 0.4271, 0.5794, 0.7903]], "relaxed_in": "r²SCAN+U (U = 2.3 eV on Co)", "starting_structure": "a calculated one from the Materials Project"}, "ground_state": {"method": "r²SCAN+U", "program": "our DFT code", "energy_above_hull_meV_per_atom": 0, "magnetic_order": "antiferromagnetic"}, "notes_on_the_results": {"notes": ["In so large a cell the basis's effect is found with parallel spins, and with those r²SCAN+U settled in another state.", "The remaining notes are on the crystal's structure and ground state.", "The ground state's band edges weren't searched for again with spin–orbit coupling, so its gap with that may be too wide."]}, "run_times": {"this_calculation": ["VASP, G₀W₀@r²SCAN quasiparticle energies with ground states in r²SCAN+U and r²SCAN, 2 runs (2 k-points, 100 eV screening cutoff, spin-polarised): 14 min (16 atoms, 576 bands) and 36 min (32 atoms, 1,152 bands) on 16 vCPUs (AMD EPYC).", "VASP, G₀W₀@r²SCAN+U quasiparticle energies with their ground state (16 atoms, 2 k-points, 576 bands, 100 eV screening cutoff, spin-polarised): 16 min on 16 vCPUs (AMD EPYC).", "Together these used 18 vCPU-hours."]}}